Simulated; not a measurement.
{"material": "perovskite SrTiO₃ with 6 Ca for Sr and 6 Hf for Ti in 8 formula units, with its cations in a quasi-random order, stress-free", "wanted": "its permittivity, soft modes and gap, as a capacitor's dielectric", "series": ["perovskite SrTiO₃ with 6 M for Sr and 6 Hf for Ti in 8 formula units, with its cations in a quasi-random order, stress-free: M changes", "perovskite SrTiO₃ with 6 Ca for Sr and 6 M for Ti in 8 formula units, with its cations in a quasi-random order, stress-free: M changes", "perovskite SrTiO₃ with 6 Ca for Sr in 8 formula units, made neutral, with its cations in a quasi-random order, stress-free: what makes it neutral changes", "perovskite SrTiO₃ with n times 1 Ca for Sr and 1 Hf for Ti, with its cations in a quasi-random order, stress-free: the share changes", "perovskite ATiO₃ with 6 Ca for A and 6 Hf for Ti in 8 formula units, with its cations in a quasi-random order, stress-free: A changes"], "method": "Plane-wave PAW DFT in VASP 6.6.1 (a patched build, r10), at 0 K and without spin, in a neutral periodic cell, Sr₂Ca₆Ti₂Hf₆O₂₄. It has a cutoff of 600 eV, mostly the GW potentials, a correction for Pulay stress, and 8 k-points, moved a quarter of a step off Γ. Its cations' order is the one in that cell whose pair correlations are nearest to a random alloy's. The learned potential PET-MAD searched for distortions from 34 shaken starts, and PBEsol relaxed its lowest 3 minima and went on from the lowest. As the cell repeats, its remaining Sr and Ti atoms form endless rows of sites under 4 Å apart. Each functional relaxed the atoms and the lattice itself, and went on downhill wherever a vibration at Γ was unstable, alone or with a strain, whose stiffness was taken from the learned potential. So only distortions with this cell's period were tried. Force constants are by central differences: along all 117 directions in PBEsol, and along the soft and polar ones (17 in r²SCAN+rVV10 and 22 in the LDA) in the others, with PBEsol's between the rest. Optical permittivities and Born charges are by perturbation theory, which VASP doesn't have for meta-GGAs. So each permittivity that is labelled r²SCAN+rVV10 has that functional's structure and forces, but PBEsol's optical part and Born charges on that structure. For fields of 1 MV/cm, the atoms are relaxed at fixed strain under the field's forces on their zero-field Born charges, with the symmetry that the field leaves. Gaps are on a finer mesh through Γ. A hybrid's is for the r²SCAN+rVV10 structure, as PBEsol's gap there plus the hybrid's change from it on a coarse mesh. The dielectric-dependent hybrid is PBE0 with its share of exact exchange set to 1 over PBEsol's mean optical permittivity there.", "definitions": "Permittivities are relative and at fixed strain, for one domain with classical ions at 0 K, and have no part from moving walls, hopping defects or carriers. a, b and c are the conventional axes of the ideal perovskite structure, as this cell deforms them. Where it shears them, values along a, b and c are along the three perpendicular directions that lie nearest to them. A mean is a third of the trace. A numerical range is for every force constant being 0.1 eV/Å² stiffer or softer, and a permittivity is given as over a value where a direction that carries a dipole is too flat to resolve. The permittivity between two fields is the change in electric displacement over the change in field, each applied to the relaxed cell. An axis's soft mode is the lowest transverse vibration that gives at least a tenth of the ions' permittivity along it, or else the one that gives most. Where several give about a tenth, a slight change in the forces can change which that is. A negative frequency is an imaginary one. A polar distortion is one that allows a polarisation which the ions on their ideal sites wouldn't, and may be only a dopant's off-centring. Shifts are from the nearest ideal sites, less the anions' mean shift. Their polarisation has no part from the electrons, and includes that of the atoms that move around a dopant or vacancy, which isn't ferroelectricity. Space groups hold within 0.012 Å, and coordinations are Hoppe's effective ones. A cell's framework is the bonds of the cations on Ti's sites, up to 1.3 times each one's mean length. The cell counts as its phase while it keeps most of the ideal framework's bonds, gains few others, and keeps roughly its shape, so it may be tilted, distorted, or rebuilt around a dopant.", "known_errors": ["Against measurements, where the first method is judged by marks that were set beforehand. In these checks alone, a cell with any polar distortion counts as having a 1/ε of 0, since none of the measured crystals is ferroelectric.", "1/ε of zirconates, hafnates, scandates and like perovskites at room temperature, in r²SCAN+rVV10, PBEsol and the LDA: 22 values are off by a mean 10%, 13% and 11%, or with signs −2.5%, −8% and −2.3% (mark 20%). That passes.", "1/ε between undoped oxides or their axes, in r²SCAN+rVV10, PBEsol and the LDA: 20 changes are off by 23%, 24% and 26% of their mean size (mark 50%); the sign is right in 20, 20 and 20 of 20 (mark 80%). That passes. Scored again afterwards, with each polar cell's own permittivity: 20 changes are off by 24%, 26% and 26% of their mean size; the sign is right in 20, 19 and 20 of 20.", "1/ε with doping or alloying, in rutile, perovskites and MgO, where Al in rutile has only a sign, in r²SCAN+rVV10, PBEsol and the LDA: 7 changes are off by 132%, 122% and 136% of their mean size (mark 50%); the sign is right in 8, 5 and 7 of 10 (mark 80%). That misses. Scored again afterwards, with each polar cell's own permittivity: 7 changes are off by 62%, 72% and 63% of their mean size; the sign is right in 8, 6 and 7 of 10.", "The permittivity in a field has no check against measurements for such oxides.", "Undoped oxides' soft modes at room temperature, in r²SCAN+rVV10, PBEsol and the LDA: 11 values are off by a mean 17%, 27% and 15%, or with signs −14%, −27% and −9% (mark 15%). That misses.", "Undoped oxides' lattice constants at room temperature, in r²SCAN+rVV10, PBEsol and the LDA: 12 values are off by a mean 0.2%, 0.3% and 1.2%, or with signs −0.2%, −0.3% and −1.2% (mark 0.5%). That passes.", "Undoped oxides' optical permittivity, which for the first method is PBEsol's on its structure, in r²SCAN+rVV10, PBEsol and the LDA: 7 values are off by a mean 15%, 16% and 15%, or with signs 15%, 16% and 15% (mark 10%). That misses.", "Undoped oxides' gaps, mostly optical ones, in HSE06, the dielectric-dependent hybrid, r²SCAN+rVV10, PBEsol and the LDA: 18 values are off by a mean 8%, 6%, 29%, 42% and 40%, or with signs −2.6%, 3.0%, −29%, −42% and −40% (mark 10%); 11 changes are off by 38%, 20%, 38%, 48% and 43% of their mean size (mark 50%); the sign is right in 10, 11, 10, 9 and 10 of 11 (mark 80%). That passes.", "Undoped SrTiO₃ is slightly ferroelectric here in r²SCAN+rVV10 and PBEsol, but not in the LDA, so a change that undoes this can raise its permittivity. The real crystal isn't polar even when cold, because of its ions' quantum motion, which is left out here.", "A ferroelectric cell's permittivity is that of one frozen domain. So a dopant or strain that makes it more polar can lower it here, and yet raise it at room temperature, by bringing the Curie point nearer. No such permittivity has a check against measurements.", "A finer k-mesh moved a soft mode's force constant by up to 0.1 eV/Å² in rutile, anatase and SrTiO₃, which is about 3% of a permittivity of 100, and 30% of one of 1,000. Equivalent axes can differ by as much. Four cases were repeated whole on finer meshes, which moved their gaps by under 1%.", "In the first 63 repeats in Quantum ESPRESSO, with other potentials, PBEsol's 1/ε differed by a median 3%. Soft crystals differed more: KTaO₃'s permittivity was about 330 here and 2,500 there, and BaO's 109 and 75.", "A doped cell is one arrangement, and not an average over them. So the arrangement, and the cell's shape, can decide the sign of a change, and of a trend with the share.", "The learned potential slightly favours polar forms. Of the first 135 cells that were searched again from another seed, two ended lower, by 1 and 4 meV per formula unit. "], "doubts": ["Some of these results are doubtful; see the notes after them."], "static_permittivity_along_a_b_c": {"r²SCAN+rVV10": [36.1, 26.5, 45.6], "PBEsol": [40.4, 28.3, 56.3], "LDA": [36.5, 27.8, 53.3]}, "mean_static_permittivity": {"r²SCAN+rVV10": 36.0, "PBEsol": 41.7, "LDA": 39.2}, "principal_static_permittivities": {"r²SCAN+rVV10": [26.0, 35.2, 46.9], "PBEsol": [27.7, 39.0, 58.3], "LDA": [27.1, 35.0, 55.5]}, "optical_permittivity_along_a_b_c": {"PBEsol on the r²SCAN+rVV10 structure": [4.79, 4.69, 4.74], "PBEsol": [4.79, 4.69, 4.74], "LDA": [4.83, 4.75, 4.78]}, "along c (the most polarisable axis in PBEsol)": {"static_permittivity's_numerical_range": {"r²SCAN+rVV10": [43.1, 48.6], "PBEsol": [51.9, 62.4], "LDA": [48.9, 59.5]}, "permittivity_between_fields_of_±1_MV_per_cm": {"r²SCAN+rVV10": 45.1, "PBEsol": 55.6, "LDA": 52.7}, "polarisation_gained_in_each_field_uC_per_cm2": {"r²SCAN+rVV10": [3.8, 4.01], "PBEsol": [4.61, 5.05], "LDA": [4.36, 4.79]}, "energy_stored_in_each_field_J_per_cm3": {"r²SCAN+rVV10": [1.88, 2.01], "PBEsol": [2.25, 2.53], "LDA": [2.13, 2.4]}}, "soft_mode_along_a_b_c_per_cm": {"r²SCAN+rVV10": [192, 190, 137], "PBEsol": [184, 182, 68], "LDA": [191, 189, 67]}, "its_share_of_the_ions'_permittivity": {"r²SCAN+rVV10": [0.16, 0.07, 0.16], "PBEsol": [0.15, 0.07, 0.15], "LDA": [0.13, 0.07, 0.18]}, "the_cell's_lowest_and_highest_optical_vibration_per_cm": {"PBEsol": [68, 809]}, "gap_eV": {"r²SCAN+rVV10": 3.62, "PBEsol": 3.22, "LDA": 3.16, "HSE06": 4.83, "dielectric-dependent hybrid": 5.21}, "dielectric-dependent_hybrid's_share_of_exact_exchange": 0.211, "space_group": {"r²SCAN+rVV10": "P1, with a polar distortion", "PBEsol": "P1, with a polar distortion", "LDA": "P1, with a polar distortion"}, "a_b_c_A": {"r²SCAN+rVV10": [3.96, 3.985, 3.954], "PBEsol": [3.956, 3.983, 3.95], "LDA": [3.921, 3.944, 3.913]}, "angles_deg": {"r²SCAN+rVV10": [89.8, 90.2, 91.2], "PBEsol": [89.7, 90.2, 91.3], "LDA": [89.8, 90.2, 91.5]}, "volume_per_formula_unit_A3": {"r²SCAN+rVV10": 62.37, "PBEsol": 62.23, "LDA": 60.48}, "mean_polar_shift_of_Ti_along_a_b_c_A": {"r²SCAN+rVV10": [-0.035, 0.124, 0.041], "PBEsol": [-0.032, 0.13, 0.041], "LDA": [-0.032, 0.115, 0.04]}, "polarisation_of_the_ions'_shifts_by_formal_charges_uC_per_cm2": {"r²SCAN+rVV10": 7.9, "PBEsol": 8.0, "LDA": 7.6}, "mean_angle_at_the_anions_that_join_octahedra_deg": {"r²SCAN+rVV10": 150.4, "PBEsol": 149.9, "LDA": 149.2}, "what_explains_them_in_r²SCAN+rVV10": {"by_element": {"Sr": {"mean_bond_A": 2.587, "shortest_bond_A": 2.411, "coordination": 7.4, "largest_shift_A": 0.17, "mean_PBEsol_born_charge_along_a_b_c_e": [2.48, 2.52, 2.42]}, "Ca": {"mean_bond_A": 2.476, "shortest_bond_A": 2.32, "coordination": 6.9, "largest_shift_A": 0.32, "mean_PBEsol_born_charge_along_a_b_c_e": [2.45, 2.49, 2.41]}, "Hf": {"mean_bond_A": 2.072, "shortest_bond_A": 2.041, "coordination": 6.0, "largest_shift_A": 0.05, "mean_PBEsol_born_charge_along_a_b_c_e": [5.87, 5.64, 5.81]}, "Ti": {"mean_bond_A": 1.954, "shortest_bond_A": 1.834, "coordination": 5.4, "largest_shift_A": 0.14, "mean_PBEsol_born_charge_along_a_b_c_e": [5.85, 5.59, 5.86]}, "O": {"largest_shift_A": 0.67, "mean_PBEsol_born_charge_along_a_b_c_e": [-2.77, -2.71, -2.75]}}, "framework's_bonds": {"ideal": 48, "lost": 0, "new": 0}, "valence_edge": {"over_the_mean_potential_at_the_oxygen_cores_eV": 121.62, "elements'_shares": {"O": 0.94, "Hf": 0.05}}, "conduction_edge": {"over_the_mean_potential_at_the_oxygen_cores_eV": 125.24, "elements'_shares": {"Ti": 0.78, "Hf": 0.1, "O": 0.1}}}, "changes": {"from": "perovskite SrTiO₃, stress-free", "1000 over the mean static permittivity": {"r²SCAN+rVV10": 26.2, "PBEsol": 20.9, "LDA": 24.0, "methods_agree_on_the_sign": "yes"}, "the permittivity between fields of ±1 MV/cm along the most polarisable axis": {"r²SCAN+rVV10": -193.9, "PBEsol": -211.4, "LDA": -142.3, "methods_agree_on_the_sign": "yes"}, "the gap, in eV": {"r²SCAN+rVV10": 1.24, "PBEsol": 1.1, "LDA": 1.18, "HSE06": 1.34, "dielectric-dependent hybrid": 1.79, "methods_agree_on_the_sign": "yes"}}, "r²SCAN+rVV10_structure": {"cell_A": [[7.919, -0.085, -0.012], [-0.085, 7.969, 0.015], [-0.012, 0.015, 7.908]], "fractional_positions": {"Sr": "0.0157 0.9833 0.0041; 0.0092 0.4803 0.0034", "Ca": "0.9677 0.0183 0.4910; 0.9728 0.5246 0.4935; 0.5217 0.9749 0.0079; 0.4886 0.0351 0.4945; 0.5325 0.4881 0.0105; 0.4776 0.5209 0.4944", "Hf": "0.2512 0.2510 0.2519; 0.2516 0.2520 0.7473; 0.2517 0.7518 0.2541; 0.2529 0.7528 0.7472; 0.7463 0.2487 0.7493; 0.7465 0.7484 0.7476", "Ti": "0.7505 0.2645 0.2531; 0.7427 0.7618 0.2566", "O": "0.2869 0.3171 0.0004; 0.9923 0.2127 0.2118; 0.2991 0.0020 0.1997; 0.2188 0.1756 0.4989; 0.9982 0.2042 0.7897; 0.3069 0.0033 0.8042; 0.1998 0.7202 0.0016; 0.9931 0.7868 0.2967; 0.2102 0.5000 0.3099; 0.3253 0.7901 0.5001; 0.9998 0.8042 0.7000; 0.1979 0.5016 0.6911; 0.6950 0.2226 0.0071; 0.5088 0.2884 0.3003; 0.7083 0.9890 0.2879; 0.8049 0.2682 0.4907; 0.5009 0.3007 0.6886; 0.6937 0.9969 0.7081; 0.7747 0.7838 0.0086; 0.5073 0.7027 0.2087; 0.7834 0.4906 0.2195; 0.7189 0.6945 0.4912; 0.4991 0.6895 0.7988; 0.7977 0.4988 0.7799"}}, "notes_on_the_results": {"doubts": ["In r²SCAN+rVV10, PBEsol and the LDA the cell is polar, so its permittivity may be a frozen ferroelectric's, and far from that at room temperature."]}, "run_times": ["a search with the learned potential PET-MAD, 3 runs (20 to 40 atoms): 56 to 478 s each on 16 vCPUs (AMD EPYC, Intel Xeon).", "PBEsol relaxation in VASP, 4 runs (40 atoms): 233 to 511 s each on 32 vCPUs (AMD EPYC).", "PBEsol forces on displaced atoms in VASP, 13 runs (40 atoms): 1,206 to 2,772 s each on 32 vCPUs (AMD EPYC, Intel Xeon).", "r²SCAN+rVV10 relaxation in VASP (40 atoms): 901 s on 32 vCPUs (AMD EPYC).", "PBEsol permittivity and Born charges by perturbation theory in VASP, 2 runs (40 atoms): 1,026 to 1,537 s each on 32 vCPUs (AMD EPYC).", "r²SCAN+rVV10 forces on displaced atoms in VASP, 7 runs (40 atoms): 736 to 1,332 s each on 32 vCPUs (AMD EPYC, Intel Xeon).", "r²SCAN+rVV10 relaxation under constant forces in VASP, 2 runs (40 atoms): 938 to 1,145 s each on 32 vCPUs (AMD EPYC, Intel Xeon).", "r²SCAN+rVV10 levels on a fine mesh in VASP (40 atoms): 1,077 s on 32 vCPUs (Intel Xeon).", "PBEsol relaxation under constant forces in VASP, 2 runs (40 atoms): 393 to 534 s each on 32 vCPUs (AMD EPYC, Intel Xeon).", "PBEsol levels on a fine mesh in VASP, 2 runs (40 atoms): 380 to 578 s each on 32 vCPUs (AMD EPYC, Intel Xeon).", "LDA relaxation in VASP (40 atoms): 550 s on 32 vCPUs (AMD EPYC).", "LDA forces on displaced atoms in VASP, 5 runs (40 atoms): 418 to 1,033 s each on 32 vCPUs (AMD EPYC, Intel Xeon).", "LDA permittivity and Born charges by perturbation theory in VASP (40 atoms): 784 s on 32 vCPUs (AMD EPYC).", "LDA relaxation under constant forces in VASP, 2 runs (40 atoms): 355 to 456 s each on 32 vCPUs (AMD EPYC).", "LDA levels on a fine mesh in VASP (40 atoms): 689 s on 32 vCPUs (AMD EPYC).", "HSE06 single point in VASP, 3 runs (20 to 40 atoms): 371 to 1,760 s each on 32 vCPUs (AMD EPYC).", "dielectric-dependent hybrid single point in VASP (40 atoms): 2,072 s on 32 vCPUs (AMD EPYC).", "PBEsol relaxation in VASP, 4 runs (20 atoms): 111 to 316 s each on 16 vCPUs (AMD EPYC).", "PBEsol forces on displaced atoms in VASP, 4 runs (20 atoms): 459 to 1,289 s each on 16 vCPUs (AMD EPYC, Intel Xeon).", "r²SCAN+rVV10 relaxation in VASP, 3 runs (20 atoms): 293 to 1,237 s each on 16 vCPUs (AMD EPYC).", "PBEsol permittivity and Born charges by perturbation theory in VASP, 2 runs (20 atoms): 519 to 1,308 s each on 16 vCPUs (AMD EPYC).", "r²SCAN+rVV10 forces on displaced atoms in VASP, 5 runs (20 atoms): 593 to 840 s each on 16 vCPUs (AMD EPYC).", "LDA relaxation in VASP, 2 runs (20 atoms): 231 to 856 s each on 16 vCPUs (AMD EPYC).", "LDA forces on displaced atoms in VASP, 4 runs (20 atoms): 135 to 367 s each on 16 vCPUs (AMD EPYC).", "PBEsol levels on a fine mesh in VASP, 2 runs (20 atoms): 176 to 204 s each on 16 vCPUs (AMD EPYC)."]}